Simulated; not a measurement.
{"subject": "Segregation of Cl in place of Ir to the Σ3 (111)[1-10] symmetric tilt boundary of IrAl (CsCl type)", "series": ["Guests in place of Ir at the Σ3 (111)[1-10] symmetric tilt boundary of IrAl (CsCl type), in which the guest changes", "Cl in place of Ir at the grain boundaries of IrAl (CsCl type), in which the boundary changes"], "method": "Plane-wave PAW r²SCAN, at a cutoff of 570 eV, with no spin–orbit coupling, zero-point energy or entropy. The periodic cell has 128 sites and one guest for every 0.62 nm² of the boundary, 8.5 Å from its images. Its size is fixed, and its second boundary, whose atoms are held, is 14.5 Å away. The learned potential PET-MAD proposed forms at the boundary from 20 starts. r²SCAN relaxed 2 of those forms, mostly the likeliest to be lowest. The perfect crystal, in a cell of 128 sites, was searched likewise. Throughout, the perfect crystal included, the guest replaces one Ir atom. It may prefer another sort of site, which isn't compared here. A guest beside a vacancy wasn't tried, and a large one may lie lower there. Relaxations ran to 0.015 eV/Å, looser than the program's default, on 6 k-points with a Gaussian smearing of 0.25 eV. Each energy is a single point on 32 k-points, at a smearing of 0.15 eV, with a search for lower electronic states, extrapolated to no smearing. In those the program solves a few k-points and interpolates to the rest, which isn't its default, and the search's trials take a coarser mesh. The other cells' meshes are about as dense. The other methods are such single points on r²SCAN's lowest structures, scaled to their own volume of IrAl: PBEsol (390 eV, lengths × 0.9984) and RPBE (390 eV, lengths × 1.0128). Neighbours are an element's atoms up to 1.25 times as far as its nearest. A segregation energy is a form's energy less that of the guest's lowest form in the perfect crystal, so a negative one means that the boundary binds it. The perfect crystal's lowest form was also relaxed in r²SCAN in a cell of 432 sites. That changes its lowest energy by -0.22 eV in r²SCAN, and the segregation energies count from there. PBEsol and RPBE take r²SCAN's change. Whether the guest would dissolve or precipitate isn't tested.", "known_errors": "In our tests on 6 cases in conducting compounds, twice the area moved the lowest segregation energy by 0.03 eV on average (3% of the mean size, and at most 0.05 eV), and the change in the work of separation by 0.02 eV on average (2% of the mean size, and at most 0.03 eV). Harder searches on other potentials found a form over 0.05 eV lower, in the bulk or at the boundary, in 1 of 20 random cases, and on the faces in 1 of 20. The wider cells were of NiAl, RuAl and TiN, the searches were in those, ZrN and TaN, and neither had a silicide or an antisite. Perfect IrAl is barely stable against vacancies, and in r²SCAN slightly unstable. ", "lab_check": "Too few measurements could be compared to pass or fail our segregation energies in conducting compounds. Against the only one, a loosely measured free energy in NiAl, r²SCAN bound the guest too strongly, by 438% of the measured size.", "clean_boundary": {"method": "r²SCAN", "crystal": "CsCl type", "sigma": 3, "disorientation_deg": 60.0, "energy_J_m2": 1.556, "excess_volume_A": 0.63, "work_of_separation_J_m2": 3.53, "roomiest_hole_radius_A": 2.11, "roomiest_hole_radius_in_the_bulk_A": 1.67, "repeat_in_coincidence_cells": 1, "found_by": "A search of 949 trials on interatomic potentials, ranked by the learned PET-MAD, varied the grains' slide, the boundary's number of atoms and its repeat, at the crystal's composition. r²SCAN relaxed the lowest candidates, and this is the lowest of those that ended soundly, or the simplest that ties with it."}, "in_the_perfect_crystal": [{"form": "in place of Ir", "r²SCAN": {"site_without_the_guest": {"neighbours": "8 Al at a mean 2.59 Å and 6 Ir at a mean 2.99 Å", "Voronoi_volume_A3": 13.4}, "guest_off_that_site_A": 0.65, "guest_to_neighbours_A": {"Al": [2.35, 2.36, 2.39, 2.4, 2.92, 2.93], "Ir": [2.47]}, "guest_Voronoi_volume_A3": 13.5, "largest_move_of_the_host_A": 0.12, "guest_Bader_charge_e": -1.1}}], "at_the_boundary": [{"form": "in place of Ir, 0.6 Å from the plane (the roomiest site)", "such_places_per_nm2": 12.88, "r²SCAN": {"site_without_the_guest": {"neighbours": "7 Al at a mean 2.62 Å and 4 Ir at a mean 2.87 Å", "Voronoi_volume_A3": 14.3}, "guest_off_that_site_A": 1.08, "guest_to_neighbours_A": {"Ir": [2.26], "Al": [2.31, 2.64, 2.65]}, "guest_Voronoi_volume_A3": 17.6, "largest_move_of_the_host_A": 0.64, "guest_Bader_charge_e": -0.88, "segregation_energy_eV": -2.74}}, {"form": "in place of Ir, 1.7 Å from the plane (the tightest site)", "such_places_per_nm2": 12.88, "r²SCAN": {"site_without_the_guest": {"neighbours": "8 Al at a mean 2.65 Å and 6 Ir at a mean 2.97 Å", "Voronoi_volume_A3": 13.9}, "guest_off_that_site_A": 1.28, "guest_to_neighbours_A": {"Al": [2.25, 2.55, 2.56, 2.56], "Ir": [2.67, 2.67, 2.67]}, "guest_Voronoi_volume_A3": 15.2, "largest_move_of_the_host_A": 0.56, "guest_Bader_charge_e": -1.01, "segregation_energy_eV": -0.99}}], "lowest_form": {"segregation_energy_eV": {"r²SCAN": -2.74, "PBEsol": -2.37, "RPBE": -2.42}, "agreement": "The methods agree on the sign. In r²SCAN, PBEsol and RPBE the boundary binds the guest. They span 0.37 eV, or 14% of the largest."}, "cohesion": {"method": "The cell is parted at the weakest cut that was found for the clean boundary (others may be as weak) by 13 Å of vacuum, with a dipole correction, and relaxed. The change in the work of separation is the guest's energy on the faces less that in its lowest form at the boundary (Rice and Wang's measure), so a positive one strengthens it and a negative one embrittles it. This is ideal brittle parting, with no plasticity, and it matters only as far as the guest gathers there. r²SCAN relaxed 2 of the potential's forms on the faces.", "lab_check": "Too few measurements could be compared to pass or fail our changes to cohesion in conducting compounds. r²SCAN had the right sign for 0 of 2 guests that mechanical tests find to strengthen NiAl's boundaries, or for 2 of 2 with the guest left where the cut finds it. No other compound was checked.", "doubts": ["Some of these results are doubtful; see the notes after them."], "with_the_guest_in_its_lowest_form_on_or_just_under_either_face": {"form": "1.5 Å beyond the outermost plane of a face that ends in Ir, with one Ir site left empty 3.5 Å away", "r²SCAN": {"site_without_the_guest": {"neighbours": "4 Al at a mean 2.48 Å and 3 Ir at a mean 2.90 Å"}, "guest_off_that_site_A": 3.51, "guest_to_neighbours_A": {"Al": [2.33], "Ir": [2.58, 2.6]}, "largest_move_of_the_host_A": 0.21, "guest_Bader_charge_e": -0.61, "change_in_work_function_eV": 0.06, "segregation_energy_eV": -7.12}, "change_in_work_of_separation_eV_per_guest": {"r²SCAN": -4.38, "PBEsol": -4.24, "RPBE": -3.94}, "at_this_coverage": {"r²SCAN": {"J_m2": -1.13, "percent_of_the_clean_work": -32.0}}, "agreement": "The methods agree on the sign. In r²SCAN, PBEsol and RPBE it lowers the work of separation of the boundary. They span 0.44 eV, or 10% of the largest."}, "with_the_guest_left_where_that_cut_finds_it": "the same form", "notes_on_the_results": {"doubts": ["So its faces are metastable, and the value of a guest that disturbs them is unsure by up to about 0.3 eV."]}}, "structure": {"about": "The lowest form at the boundary, relaxed in r²SCAN, in Å, from the guest outwards. The boundary is normal to z.", "cell": [[8.467, 0.0, 0.0], [4.234, 7.333, 0.0], [0.0, 0.0, 28.918]], "atoms": "Cl 0.00 0.00 0.00; Ir 0.98 0.57 1.96; Al -1.95 -1.12 0.53; Al 0.64 -2.10 -1.46; Al -1.50 1.62 -1.46; Ir -1.51 -0.87 -2.47; Al 0.63 0.37 -3.10; Al 3.06 -0.83 0.74; Al 0.80 3.07 0.74; Al 0.80 -1.94 2.60; Al -1.29 1.67 2.60; Al 2.72 1.58 -1.43; Ir -1.49 -3.31 -0.75; Ir -3.62 0.37 -0.75; Ir 2.73 -0.84 -2.38; Ir 0.63 2.79 -2.38; Ir -1.31 -0.75 3.61; Ir -1.29 -3.17 1.92; Ir -3.39 0.47 1.92; Al 3.00 1.74 2.57; Al -3.62 -2.08 -1.47; Al 0.79 0.46 4.42; Ir 0.64 -2.06 -4.09; Ir -1.47 1.59 -4.09; Ir 2.93 -0.75 3.61; Ir 0.81 2.92 3.61; Al -3.45 -1.99 2.69; Al -1.49 -3.30 -3.24; Al -3.61 0.37 -3.24; Ir 2.75 1.59 -4.09; Al -1.47 -0.84 -4.94; Al -1.31 -3.20 4.42; Al -3.43 0.47 4.42; Al 2.76 -0.84 -4.91; Al 0.64 2.82 -4.91; Ir 0.79 -1.98 5.29; Ir -1.32 1.68 5.29; Al 4.92 2.85 0.57; Ir 0.66 0.39 -5.80; Ir -3.61 -2.08 -4.15; Ir 4.86 2.81 -2.41; Ir 2.90 1.68 5.29; Al -1.34 -0.77 6.11; Ir -5.72 -3.29 -0.69; Ir -3.45 -1.99 5.31; Ir -5.55 -3.20 1.90; Al 2.90 -0.76 6.12; Al 0.78 2.90 6.12; Ir -1.45 -3.29 -5.81; Ir -3.58 0.39 -5.81; Ir 5.05 2.92 3.59; Al 0.66 -2.05 -6.65; Al -1.45 1.61 -6.65; Ir 0.77 0.45 7.00; Al -5.71 -3.29 -3.21; Al 2.78 1.61 -6.65; Al 4.89 2.83 -4.92; Ir -1.45 -0.83 -7.51; Al -5.55 -3.20 4.41; Ir -1.34 -3.21 7.00; Ir -3.46 0.45 7.00; Al -3.57 -2.06 -6.67; Ir 2.79 -0.83 -7.50; Ir 0.67 2.84 -7.50; Al 0.77 -2.00 7.85; Al -1.35 1.67 7.85; Al 0.68 0.40 -8.38; Al 5.02 2.90 6.11; Al 2.88 1.67 7.85; Ir -5.70 -3.29 -5.81; Al -3.47 -2.00 7.86; Ir -1.36 -0.78 8.70; Al -1.44 -3.27 -8.39; Al -3.56 0.40 -8.39; Ir 2.87 -0.78 8.70; Ir 0.76 2.89 8.70; Ir 4.90 2.84 -7.51; Ir 0.68 -2.04 -9.22; Ir -1.43 1.62 -9.22; Ir -5.58 -3.22 7.01; Al 0.75 0.44 9.58; Ir 2.80 1.62 -9.22; Ir -3.55 -2.04 -9.22; Al -1.37 -3.23 9.58; Al -3.48 0.44 9.58; Al -1.42 -0.82 -10.09; Ir 4.99 2.89 8.70; Al 2.81 -0.82 -10.09; Al 0.69 2.85 -10.09; Ir 0.74 -2.01 10.41; Ir -1.38 1.66 10.41; Al -5.67 -3.27 -8.39; Ir 2.86 1.66 10.41; Ir 0.70 0.41 -10.90; Ir -3.49 -2.01 10.41; Al -1.38 -0.79 11.28; Ir -1.42 -3.26 -10.90; Ir -3.54 0.41 -10.90; Al -5.60 -3.23 9.58; Al 4.93 2.85 -10.09; Al 2.85 -0.79 11.28; Al 0.73 2.87 11.28; Al 0.71 -2.03 -11.90; Al -1.41 1.64 -11.90; Ir 0.73 0.42 12.10; Al 2.83 1.64 -11.90; Al -3.52 -2.03 -11.90; Ir -1.39 -3.24 12.10; Ir -3.51 0.43 12.10; Al 4.97 2.87 11.28; Ir -1.40 -0.81 -12.57; Ir -5.65 -3.26 -10.90; Ir 2.83 -0.81 -12.57; Ir 0.71 2.86 -12.57; Al 0.71 -2.03 13.10; Al -1.41 1.64 13.10; Al 2.83 1.64 13.10; Al -3.52 -2.03 13.10; Ir -5.62 -3.24 12.10; Ir 4.95 2.86 -12.57; Ir -1.40 -0.81 13.77; Al 0.71 0.42 -13.86; Ir 2.83 -0.81 13.77; Ir 0.71 2.86 13.77; Al -1.40 -3.25 -13.86; Al -3.52 0.42 -13.86; Ir 4.95 2.86 13.77; Al -5.64 -3.25 -13.86"}, "run_times": ["relaxations with the learned potential PET-MAD, which propose the guest's sites, 3 runs (128 atoms): 63 to 191 s each on 16 vCPUs (AMD EPYC).", "r²SCAN relaxation, 10 runs (128 atoms): 104 to 765 s each on 8 vCPUs (AMD EPYC, Intel Xeon).", "r²SCAN single point, with a search for lower electronic states, in the DFT code, 2 runs (128 atoms): 34 to 38 s each on one H200.", "r²SCAN single point, with a search for lower electronic states, in the DFT code, 6 runs (128 atoms): 322 to 1,152 s each on 16 vCPUs (AMD EPYC, Intel Xeon).", "PBEsol stresses of the perfect crystal, for its lattice, in the DFT code (2 atoms): 8 s on 16 vCPUs (AMD EPYC).", "PBEsol single point, with a search for lower electronic states, in the DFT code, 2 runs (128 atoms): 81 to 334 s each on 16 vCPUs (AMD EPYC).", "PBEsol single point, with a search for lower electronic states, in the DFT code, 4 runs (128 atoms): 17 to 27 s each on one H200.", "RPBE stresses of the perfect crystal, for its lattice, in the DFT code (2 atoms): 8 s on 16 vCPUs (AMD EPYC).", "RPBE single point, with a search for lower electronic states, in the DFT code, 2 runs (128 atoms): 83 to 564 s each on 16 vCPUs (AMD EPYC, Intel Xeon).", "RPBE single point, with a search for lower electronic states, in the DFT code, 4 runs (128 atoms): 19 to 29 s each on one H200.", "r²SCAN relaxation, 2 runs (128 to 432 atoms): 13 to 25 s each on one H100.", "r²SCAN relaxation (128 atoms): 817 s on 16 vCPUs (Intel Xeon).", "r²SCAN single point, with a search for lower electronic states, in the DFT code, 4 runs (128 to 432 atoms): 48 to 110 s each on one H100."]}